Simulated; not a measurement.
{"formula": "YCrCl6", "space_group": "C2", "property": "relaxed structure and formation energy", "method": {"name": "r²SCAN+U+rVV10 (U = 1 eV on Cr)", "program": "dft", "known_error": "On oxides and halides with a U in our tests, it missed measured formation enthalpies by 0.03 eV per atom and volumes by 2% on average. Its competing phases and elements may have used any of our builds. Put on one zero, their energies agreed within 0.13 meV per atom in nine of ten, but about one magnetic run in fifty ended in another state."}, "notes": ["The hull is built from a list of measured and predicted phases of these elements, in the same method. Most of those were relaxed by a learned potential and then loosely by DFT, which in a few left the potential's cell as it was.", "The energies of the metals with a U, and of O₂, F₂ and Cl₂, each have a shift that is fitted to measured formation enthalpies.", "A label such as Cl1 counts that element's sites, in the structure's order.", "Through its 6 Cl, Y shares edges with 3 Cr. Through its 6 Cl, Cr shares edges with 3 Y.", "Our list of phases has no other structure of this formula, so none was compared.", "In our tests on five chlorides and bromides, the gap in r²SCAN with a U was up to 1.5 eV too narrow.", "r²SCAN+U+rVV10 can choose the wrong magnetic order, or give one to a crystal that really has none."], "caution": "Some of these results are doubtful; see the notes after them.", "values": {"formation_energy_eV_per_atom": -1.992, "energy_above_hull_meV_per_atom": 33, "band_gap_eV": 2.79, "gap_is_direct": false, "least_direct_gap_eV": 2.92, "density_g_per_cm3": 2.84, "volume_Å3_per_atom": 25.84, "magnetic_order": "ferromagnetic", "kind_of_order_is_decided_in_this_method": false, "net_moment_μB_per_formula_unit": 3.0, "dimensions_of_bonding": 2, "is_polar": true, "nearest_neighbours_Å": {"Cr–Cl": 2.36, "Y–Cl": 2.63}, "neighbours": {"Y": "6 Cl (4 at 2.63 and 2 at 2.64 Å) [YCl₆ octahedron, angles 79 to 95°]", "Cr": "6 Cl (2 at 2.36 and 4 at 2.37 Å) [CrCl₆ octahedron]", "Cl1": "1 Cr at 2.36 Å and 1 Y at 2.63 Å", "Cl2": "1 Cr at 2.37 Å and 1 Y at 2.63 Å", "Cl3": "1 Cr at 2.37 Å and 1 Y at 2.64 Å"}, "shortest_distances_of_other_pairs_Å": {"Y–Cr": 3.68}, "lowest_mixture_of_other_formulas": [{"formula": "CrCl3", "space_group": "R-3", "share_of_atoms": 0.5, "formation_energy_eV_per_atom": -1.428, "structure_is_from": "the Materials Project"}, {"formula": "YCl3", "space_group": "Cmcm", "share_of_atoms": 0.5, "formation_energy_eV_per_atom": -2.621, "structure_is_from": "our own calculations"}], "energy_above_that_mixture_meV_per_atom": 33}, "structure": {"cell": {"a": 6.407, "b": 11.085, "c": 6.199, "beta": 110.13}, "sites": [["Y", "2a", 0, 0, 0], ["Cr", "2a", 0, 0.3324, 0], ["Cl", "4c", 0.2227, 0.3332, 0.7661], ["Cl", "4c", 0.2248, 0.1824, 0.2426], ["Cl", "4c", 0.2307, 0.4819, 0.2396]], "relaxed_in": "r²SCAN+U+rVV10 (U = 1 eV on Cr)", "before_relaxation": {"source": "a calculated one from the Open Quantum Materials Database", "space_group": "C2", "cell": {"a": 6.439, "b": 11.152, "c": 6.395, "beta": 109.66}, "sites": [["Y", "2a", 0, 0, 0], ["Cr", "2a", 0, 0.3329, 0], ["Cl", "4c", 0.2206, 0.3347, 0.7711], ["Cl", "4c", 0.2223, 0.1836, 0.2326], ["Cl", "4c", 0.2287, 0.4806, 0.2322]]}}, "notes_on_the_results": {"notes": ["DFT reaches this structure both by itself and after a learned potential has taken the relaxation's first steps. No distortion of lower symmetry was looked for, except any that an order of spins or orbitals brings, so the crystal may be unstable against one.", "Another state ties with parallel spins, which are shown by convention.", "The lowest orders that were compared lie within 1 meV per magnetic atom of each other, so in this method the crystal would order only below about 10 K, if at all, unless other pairs of spins couple more strongly.", "The strongest bonds, judged by their lengths, form layers, and the shortest contact between those is Cl–Cl at 3.54 Å.", "The formation energy is relative to hcp Y (ferromagnetic in r²SCAN+rVV10, unlike the real metal; the moments lower that metal by about 40 meV per Y atom), Cr's fitted energy and Cl₂'s fitted energy.", "The YCl₃ in the mixture lies 29 meV per atom below a measured form, which is in space group C2/m (COD 1528118).", "The magnetic order is undecided, since the lowest states are too close to rank with confidence.", "The gap depends on the order: in r²SCAN+U+rVV10 and on the same k-points, another state, with opposed spins and no net moment, has a gap that is 0.26 eV wider.", "Occupations of the d shells' natural orbitals, out of 1 for each spin, with U = 1 eV on Cr: Cr, majority 0.99 × 2, 0.98, 0.37 × 2 and minority 0.26, 0.25, 0.08 × 3.", "The band gap is indirect, from a point near k = (0.52, 0, −0.52) to the zone-boundary point k = (0, 1, 0.5). Both edges of the gap belong to the majority spin. The least direct gap within one spin lies at a point near k = (0.47, 0, −0.44). Here k is in the reciprocal axes of the conventional cell."]}, "run_times": {"relaxation_and_ground_state": ["The learned potential PET-OMat, first guess at the structure, which DFT may not use (8 atoms): 7 s on 4 vCPUs (AMD EPYC).", "r²SCAN+U+rVV10 single point, 10 runs: from 14 s (8 atoms, 48 k-points, light settings) to 30 s (16 atoms, 24 k-points, spin-polarised, light settings) on 4 vCPUs (Intel Xeon), summing to 3.2 min.", "r²SCAN+U+rVV10 single point, 2 runs (16 atoms, 24 k-points, spin-polarised, light settings): 8 to 18 s each on 16 vCPUs.", "r²SCAN+U+rVV10 relaxation, 6 runs (spin-polarised): from 8 s (8 atoms, 48 k-points, 2 steps) to 32 s (8 atoms, 192 k-points, 2 steps) on 16 vCPUs, summing to 98 s.", "r²SCAN+U+rVV10 single point with band energies, 2 runs (8 atoms, 192 k-points, spin-polarised): 12 s (bands at 16 k-points) and 33 s (bands at 106 k-points) on 16 vCPUs (Intel Xeon).", "Together these used 58 vCPU-minutes."]}}